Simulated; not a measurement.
{"formula": "TmCuS2", "space_group": "Pnma", "property": "lattice thermal conductivity", "of": {"temperature_K": 300}, "method": {"name": "the phonons' Boltzmann equation with three-phonon, four-phonon and isotope scattering, and wave-like tunnelling between branches, on forces from r²SCAN", "program": "Our DFT code, phono3py 4.13 and FourPhonon 1.3, with our own scripts for the force constants", "known_error": "In our test of r²SCAN near 300 K on 7 crystals with such strongly damped phonons, it was typically a factor of 1.4 from the measured value, and mostly too low."}, "notes": ["The conductivity is a mean over directions, for the perfect lattice as it is at 0 K, whether or not that survives to this temperature.", "The force constants were fitted to the forces in 86 randomly displaced supercells, with Born charges found by perturbation theory in our DFT code with r²SCAN.", "The strongest bonds set the cubic forces' share, which says little of a loosely held atom.", "The carriers' medians are weighted by the heat that each mode carries, and that of the free path needn't be the product of the other two. These medians follow whichever modes still carry the heat, so more scattering can raise them.", "Branches are counted from the lowest at each wavevector.", "The phonons' mesh has 585 wavevectors, and a listed mode's share of the heat is that of all its equivalent wavevectors together. The modes nearest Γ also stand for the longer waves that the mesh misses, so their shares, and those of the lowest frequencies, depend on the mesh. The four-phonon rates are sampled at random, so the lifetime and share of a mode that is scattered mostly that way can be far off.", "Tunnelling between branches is in the conductivity, and is left out of the shares of the heat and of the medians.", "The 4f levels of Tm, which scatter phonons and hold heat in a real crystal, are left out.", "Wavevectors q are in the reciprocal axes of the conventional cell.", "Our tests of these vibrations against measurement had no crystal with a partly filled 4f shell in the core.", "The remaining notes are on the crystal's structure and ground state.", "Tm is calculated as trivalent, with its 4f electrons held in the core, so their moment and levels are left out. Its PAW file is pslibrary's, regenerated with an added f projector that was set by agreement with VASP.", "Tm's empty 4f level may really lie below the conduction band, and narrow the gap.", "r²SCAN puts Cu's and Ag's filled d levels too high, so such a compound's gap is typically 0.6 to 1.1 eV too narrow, and can close."], "caution": "Some of these results are doubtful; see the notes after them.", "values": {"conductivity_W_per_m_K": 2.1, "conductivity_by_axis_W_per_m_K": {"a": 1.9, "b": 2.6, "c": 1.8}, "isotopically_pure_conductivity_W_per_m_K": 2.1, "conductivity_in_100_nm_grains_W_per_m_K": 1.5, "conductivity_by_axis_within_one_100_nm_grain_W_per_m_K": {"a": 1.2, "b": 1.9, "c": 1.3}, "frequency_below_which_heat_is_carried_in_100_nm_grains_cm-1": {"50%": 46, "90%": 126}, "percent_of_heat_by_the_lowest_three_branches_in_100_nm_grains": 57, "lattice_thermal_diffusivity_mm2_per_s": 1.1, "isochoric_heat_capacity_MJ_per_m3_K": 1.93, "heat_carriers": {"median_free_path_nm": 34, "median_speed_km_per_s": 2.1, "median_lifetime_ps": 14, "percent_of_heat_capacity_that_carries_half_the_heat": 0.53}, "frequency_below_which_heat_is_carried_cm-1": {"50%": 37, "90%": 99}, "percent_of_heat_by_frequency_cm-1": {"0 to 20": 12, "20 to 40": 43, "40 to 60": 25, "60 to 80": 8, "80 to 100": 1, "100 to 120": 3, "120 to 140": 2, "over 140": 5}, "percent_of_heat_by_branch": {"1": 19, "2": 26, "3": 21, "4": 10, "5": 8, "6": 1, "7 to 48": 15}, "modes_that_carry_the_most_heat": [{"branch": 3, "at": "q = (1/5, 0, 0)", "equivalent_wavevectors": 2, "frequency_cm-1": 22, "speed_km_per_s": 4.3, "lifetime_ps": 72, "percent_of_heat": 4.6}, {"branch": 3, "at": "q = (0, 0, 1/9)", "equivalent_wavevectors": 2, "frequency_cm-1": 28, "speed_km_per_s": 4.7, "lifetime_ps": 34, "percent_of_heat": 3.2}, {"branch": 1, "at": "q = (1/5, 0, 0)", "equivalent_wavevectors": 2, "frequency_cm-1": 11, "speed_km_per_s": 2.1, "lifetime_ps": 210, "percent_of_heat": 3.2}, {"branch": 2, "at": "q = (0, 1/13, 0)", "equivalent_wavevectors": 2, "frequency_cm-1": 14, "speed_km_per_s": 2.2, "lifetime_ps": 120, "percent_of_heat": 3.0}, {"branch": 4, "at": "q = (1/5, 0, 1/9)", "equivalent_wavevectors": 4, "frequency_cm-1": 37, "speed_km_per_s": 4.5, "lifetime_ps": 20, "percent_of_heat": 3.0}, {"branch": 3, "at": "q = (0, 1/13, 0)", "equivalent_wavevectors": 2, "frequency_cm-1": 31, "speed_km_per_s": 4.5, "lifetime_ps": 25, "percent_of_heat": 2.5}, {"branch": 3, "at": "q = (1/5, 1/13, 0)", "equivalent_wavevectors": 4, "frequency_cm-1": 36, "speed_km_per_s": 4.0, "lifetime_ps": 20, "percent_of_heat": 2.5}, {"branch": 2, "at": "q = (1/5, 1/13, 0)", "equivalent_wavevectors": 4, "frequency_cm-1": 20, "speed_km_per_s": 2.4, "lifetime_ps": 53, "percent_of_heat": 2.3}], "heat_capacity_weighted_anharmonic_linewidth_percent_of_frequency": 4.5, "that_linewidth_without_four_phonon_scattering_percent": 2.8, "cubic_forces_at_classical_thermal_displacements_percent_of_harmonic": 22, "four_phonon_percent_of_heat_carrying_phonons_scattering": 18, "tunnelling_percent_of_conductivity": 9}, "structure": {"cell": {"a": 13.21, "b": 3.896, "c": 6.201}, "sites": [["Tm", "4c", 0.1342, 0.25, 0.0001], ["Cu", "4c", 0.455, 0.25, 0.8798], ["S", "4c", 0.2948, 0.25, 0.7391], ["S", "4c", 0.4602, 0.25, 0.2575]], "relaxed_in": "r²SCAN", "starting_structure": "a calculated one from the Materials Project"}, "ground_state": {"method": "r²SCAN", "program": "our DFT code", "energy_above_hull_meV_per_atom": 0, "magnetic_order_without_4f_moments": "none"}, "notes_on_the_results": {"notes": ["The conductivity would be 32% higher without four-phonon scattering, and 1% lower in the relaxation-time approximation.", "Our own correction for the longest sound waves, which phono3py's mesh samples poorly, gives 13% of the conductivity.", "The grains' walls are taken to scatter every phonon. The conductivity in grains includes 0.19 W/(m K) of tunnelling, which was calculated again with the walls' scattering added to the modes' widths. The values by axis within one grain include tunnelling.", "Tunnelling isn't calculated again for the mean values without four-phonon scattering and with one isotope of each element, but is held at 0.19 W/(m K).", "By the fitted force constants, the lowest optical mode at Γ is 37 cm⁻¹, moving the atoms mostly along b, with 53% of its kinetic energy on Tm, 31% on Cu and 17% on S; and the lowest mode of the waves that double the cell, at q = (1/2, 0, 0), is 25 cm⁻¹, moving the atoms mostly along b, with 56% of its kinetic energy on Tm, 24% on Cu and 19% on S. Under 40 cm⁻¹ the fit can be off by tens of cm⁻¹, and can hide a weak instability. A mode can be low because its atoms are heavy, so these shares needn't show which atom is held most loosely.", "At 300 K its phonons are strongly damped. Heat then also shifts their frequencies, which is left out, and can change the value by a third or more.", "A separate calculation of its harmonic spectrum, by frozen waves, found no imaginary mode at its own wavevectors.", "The remaining notes are on the crystal's structure and ground state.", "The crystal's relaxation began in space group P2_12_12_1 with 16 atoms in the primitive cell, and ended within 0.03 Å of the higher symmetry of space group Pnma."]}, "run_times": {"this_property": ["Drawing of randomly displaced supercells: 1 s on 4 vCPUs (AMD EPYC).", "Our DFT code, r²SCAN single point, 90 runs: from 11 s (48 atoms, 10 k-points) to 77 s (80 atoms, 2×2×2 k-mesh) on 16 vCPUs, summing to 41 min.", "Our DFT code, r²SCAN DFPT permittivity and Born charges with their ground state (16 atoms, 48 k-points, 384-point k-mesh for the field's response in a reduced basis): 3.5 min on 16 vCPUs (AMD EPYC).", "phono3py and FourPhonon, phonon Boltzmann transport with three-phonon scattering and randomly sampled four-phonon processes, after a fit of force constants to given forces (16 atoms, 585 three-phonon q-points): 5.0 min on 16 vCPUs (AMD EPYC).", "Together these used 13 vCPU-hours."]}}